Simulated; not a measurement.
{"material": "amorphous SiO₂/largely crystalline HfO₂ with an oxide layer of 75% Tl and 25% La", "family": "dipole layers between amorphous silica and largely crystalline hafnia", "design": {"dopant": "Tl", "codopant": "La", "share": 25}, "added_cations_1e14_per_cm2": {"La": 1.81, "Tl": 5.44}, "method": "Learned potentials made this structure. NEP89 quenched the two films, and PET-MAD relaxed them, and then, with every mass set to 25 u, melted the middle of the stack at 5000 K, held it at 3200 K for 4.5 ps, cooled it to 1400 K in 9 ps and then to 100 K, and relaxed it. r²SCAN at 500 eV (PAW, Γ point, dipole correction) then relaxed it for up to 12 steps, towards 0.12 eV/Å. Atoms tagged 0 stayed where the potentials put them, and those tagged 2 moved as one body. The undoped stacks' and crystalline oxides' values were calculated beforehand in the DFT code, with the same PAW files. A threshold shift is the vacuum step of a blank, which is the same stack with a layer of HfO₂, less this stack's.", "check_against_measurements": "This method missed its check: for six elements, differences between mean shifts were 0.32 V off, where 0.25 was allowed and predicting no change gives 0.44. That supports a large change's direction, and not its size. The other quantities are unchecked. No measured shift was compared for Tl.", "limits": "There is no silicon channel, gate metal or fixed charge, and the layer was put at the interface by hand. The potentials have no explicit long-range electrostatics. PET-MAD's energies favour large dipoles more than r²SCAN's do, so it probably exaggerates differences between layers. The slab's free faces can set its gap. The melt's height is fixed by an assumed volume for each oxide, which the added thickness mostly repeats.", "note": "This is one small glass. Its step scatters from glass to glass by 0.6 to 1.2 V, depending on the layer, so only the mean of many is a prediction. A state's shares are as the DFT code divides it among the atoms, and another division would give other shares.", "zero_of_the_shifts": "The blank only adds HfO₂ to HfO₂, which should shift nothing, yet its vacuum step lies 0.26 ± 0.05 V from that of the stack with no layer, for an unknown cause. So the zero of these shifts is unsure by about that much, and those from the blank were mostly more negative than the measured ones.", "threshold_shift_of_all_cells_V": {"mean": -1.09, "standard_error": 0.087, "cells": 125, "mean_from_the_stack_with_no_layer": -0.82}, "r2SCAN": {"vacuum_step_hafnia_less_silica_eV": -0.634, "slab_gap_eV": 3.413, "highest_filled_state_shares": {"O": 0.58, "Si": 0.01, "Hf": 0.02, "Tl": 0.38, "La": 0.0}, "lowest_empty_state_shares": {"O": 0.3, "Si": 0.02, "Hf": 0.11, "Tl": 0.57, "La": 0.0}, "threshold_shift_V": -1.271, "largest_force_left_eV_per_angstrom": 0.114, "dopants": {"La": {"effective_coordination_number": 5.87, "oxygen_bond_angstrom": 2.513, "share_of_its_oxygens_on_Si": 0.15, "share_of_its_oxygens_on_Hf": 0.92}, "Tl": {"effective_coordination_number": 4.0, "oxygen_bond_angstrom": 2.689, "share_of_its_oxygens_on_Si": 0.75, "share_of_its_oxygens_on_Hf": 0.33}}, "Si_O_Si_bridges": 44, "oxygens_on_one_Si": 9, "O_O_bonds": 0}, "structure_from_the_learned_potentials": {"cell_angstrom": [10.5, 10.5, 29.0], "elements": "O O O O O Si O Si O O O O Si O Si O Si O Si O O O O Si O Si Si Si O Si O O O Si O Si Si O Si Si O O Si O O Si O Si O O O O O O O Si Si O O O O Si O O O O O O Si O O Si O Hf O O O O Hf Hf O O Hf O O Hf O O Hf O Hf O O O O O Hf O Hf O O O O O O O Hf O O O Hf Hf Hf O O Hf O Hf Hf O O O Hf Hf Hf O O O O O O Hf Hf Hf O O Hf O O O O O O Hf O O Tl O La Tl O Tl Tl Tl Tl O La O", "tags": "00010111010101100110000000010110111000000010110111001100010111111011110112222121121122112121222212112222122121122112121222111122211211121111121211111111111111", "positions_angstrom": [[1.98, 3.914, 7.814], [7.871, 2.614, 7.932], [5.545, 5.747, 6.436], [4.696, 7.866, 9.889], [4.013, 0.08, 5.855], [3.85, 2.872, 12.136], [5.262, 2.259, 12.568], [0.457, 5.095, 11.391], [9.98, 6.447, 5.054], [2.453, 2.116, 12.62], [4.756, 4.007, 8.203], [6.898, 0.738, 11.688], [0.583, 4.335, 8.543], [6.888, 9.212, 10.098], [4.007, 8.562, 11.164], [0.914, 9.46, 8.793], [7.845, 2.907, 6.316], [0.821, 5.3, 9.806], [2.018, 0.016, 9.472], [8.814, 4.104, 5.795], [8.344, 1.584, 5.481], [6.611, 7.559, 8.113], [1.002, 4.284, 5.4], [5.262, 9.753, 6.472], [1.362, 9.98, 6.279], [8.335, 0.04, 6.003], [10.143, 5.045, 5.894], [0.982, 1.99, 11.844], [5.351, 8.254, 5.848], [3.428, 8.866, 16.982], [1.25, 1.055, 10.499], [2.798, 0.661, 8.107], [0.452, 3.484, 11.548], [6.688, 9.685, 11.672], [3.884, 4.446, 12.704], [9.176, 7.733, 5.692], [5.084, 4.227, 6.634], [10.095, 8.07, 6.989], [2.203, 3.553, 6.226], [0.196, 9.522, 7.344], [6.27, 3.27, 6.066], [4.989, 9.603, 8.059], [6.926, 2.362, 11.522], [9.394, 0.018, 7.258], [10.295, 1.451, 12.846], [4.718, 3.944, 9.817], [2.123, 1.965, 5.921], [3.382, 5.692, 11.773], [7.7, 8.922, 12.678], [8.44, 4.728, 9.529], [6.756, 10.362, 6.343], [8.835, 9.25, 5.074], [3.614, 7.291, 12.109], [5.097, 9.392, 12.025], [10.26, 2.956, 8.716], [2.582, 0.539, 6.508], [6.294, 7.138, 6.565], [2.882, 9.576, 10.529], [7.734, 7.048, 5.884], [6.112, 3.532, 10.563], [8.242, 2.254, 10.45], [8.956, 2.063, 13.71], [9.419, 2.883, 15.036], [1.797, 5.682, 12.086], [3.662, 2.878, 10.488], [10.331, 5.324, 7.496], [4.084, 5.378, 10.336], [9.763, 5.973, 11.951], [8.665, 3.19, 9.225], [7.863, 2.934, 12.814], [3.7, 4.014, 5.817], [5.824, 8.616, 9.044], [3.419, 10.403, 19.588], [1.778, 7.296, 22.418], [5.275, 0.613, 23.946], [0.027, 0.926, 22.12], [5.274, 3.42, 23.884], [0.125, 4.469, 17.782], [8.778, 2.046, 22.414], [1.788, 0.886, 18.518], [5.28, 2.035, 20.267], [1.775, 0.613, 23.941], [7.388, 3.818, 19.892], [0.027, 7.106, 18.14], [5.279, 8.673, 23.892], [5.279, 7.297, 22.423], [5.405, 4.419, 19.4], [0.608, 9.973, 19.201], [3.528, 9.962, 23.518], [8.152, 0.796, 14.322], [0.029, 9.964, 23.516], [2.69, 7.773, 17.988], [3.527, 0.928, 22.126], [8.778, 5.861, 23.944], [5.273, 5.86, 23.946], [7.032, 8.705, 21.941], [3.528, 8.47, 19.804], [0.027, 6.18, 22.124], [5.388, 4.029, 17.403], [7.075, 7.434, 18.032], [1.776, 5.86, 23.939], [3.527, 6.18, 22.124], [1.774, 3.42, 23.879], [7.027, 6.181, 22.131], [5.82, 5.567, 16.279], [3.521, 3.45, 21.929], [0.025, 4.709, 23.508], [6.343, 9.478, 15.549], [0.027, 8.7, 21.938], [8.753, 2.363, 20.186], [1.688, 5.817, 17.805], [3.523, 4.71, 23.51], [5.276, 2.046, 22.417], [8.713, 7.805, 20.287], [1.749, 2.206, 20.232], [7.029, 9.963, 23.522], [5.266, 7.619, 20.29], [1.776, 2.045, 22.41], [5.124, 0.842, 18.696], [1.781, 8.671, 23.887], [8.776, 3.422, 23.882], [0.022, 3.451, 21.925], [8.098, 9.286, 14.806], [0.027, 3.504, 19.604], [0.088, 8.24, 19.738], [0.166, 1.973, 18.095], [7.025, 3.454, 21.931], [7.028, 0.931, 22.132], [8.779, 8.672, 23.896], [1.844, 7.482, 20.353], [3.466, 2.198, 18.279], [7.026, 4.711, 23.515], [6.971, 8.538, 19.679], [3.408, 3.61, 19.737], [3.984, 8.077, 15.702], [8.782, 0.614, 23.943], [5.992, 7.597, 16.335], [1.42, 5.809, 15.882], [7.457, 3.842, 17.835], [9.148, 9.888, 16.346], [7.793, 7.312, 15.377], [3.536, 8.704, 21.936], [6.886, 10.392, 19.084], [8.779, 7.299, 22.424], [5.821, 1.967, 17.144], [1.736, 4.738, 19.758], [10.119, 8.661, 11.692], [3.461, 4.731, 17.829], [8.573, 1.438, 16.927], [8.978, 6.876, 9.419], [2.596, 10.242, 16.905], [4.746, 0.766, 14.709], [1.398, 3.304, 15.494], [1.535, 7.526, 14.404], [7.461, 5.608, 12.7], [4.809, 9.083, 17.925], [8.788, 5.811, 17.233], [8.944, 4.959, 19.785]]}, "structure_after_r2SCAN": {"cell_angstrom": [10.5, 10.5, 29.0], "elements": "O O O O O Si O Si O O O O Si O Si O Si O Si O O O O Si O Si Si Si O Si O O O Si O Si Si O Si Si O O Si O O Si O Si O O O O O O O Si Si O O O O Si O O O O O O Si O O Si O Hf O O O O Hf Hf O O Hf O O Hf O O Hf O Hf O O O O O Hf O Hf O O O O O O O Hf O O O Hf Hf Hf O O Hf O Hf Hf O O O Hf Hf Hf O O O O O O Hf Hf Hf O O Hf O O O O O O Hf O O Tl O La Tl O Tl Tl Tl Tl O La O", "tags": "00010111010101100110000000010110111000000010110111001100010111111011110112222121121122112121222212112222122121122112121222111122211211121111121211111111111111", "positions_angstrom": [[1.98, 3.914, 7.814], [7.871, 2.614, 7.932], [5.545, 5.747, 6.436], [4.728, 7.828, 9.868], [4.013, 0.08, 5.855], [3.881, 2.831, 12.115], [5.284, 2.172, 12.504], [0.507, 5.046, 11.393], [9.98, 6.447, 5.054], [2.485, 2.072, 12.585], [4.756, 4.007, 8.203], [6.962, 0.669, 11.708], [0.583, 4.335, 8.543], [6.918, 9.261, 9.986], [4.04, 8.517, 11.144], [0.914, 9.46, 8.793], [7.845, 2.907, 6.316], [0.819, 5.305, 9.803], [2.045, -0.007, 9.463], [8.814, 4.104, 5.795], [8.344, 1.584, 5.481], [6.611, 7.559, 8.113], [1.002, 4.284, 5.4], [5.262, 9.753, 6.472], [1.362, 9.98, 6.279], [8.335, 0.04, 6.003], [10.143, 5.045, 5.894], [1.008, 1.952, 11.827], [5.351, 8.254, 5.848], [3.593, 8.141, 16.531], [1.269, 1.013, 10.488], [2.798, 0.661, 8.107], [0.492, 3.435, 11.496], [6.766, 9.63, 11.575], [3.96, 4.394, 12.696], [9.176, 7.733, 5.692], [5.084, 4.227, 6.634], [10.095, 8.07, 6.989], [2.203, 3.553, 6.226], [0.196, 9.522, 7.344], [6.27, 3.27, 6.066], [4.989, 9.603, 8.059], [6.927, 2.292, 11.536], [9.394, 0.018, 7.258], [10.327, 1.401, 12.82], [4.746, 3.916, 9.812], [2.123, 1.965, 5.921], [3.453, 5.654, 11.786], [7.825, 8.785, 12.444], [8.453, 4.713, 9.549], [6.756, 10.362, 6.343], [8.835, 9.25, 5.074], [3.633, 7.264, 12.092], [5.184, 9.32, 11.966], [10.26, 2.956, 8.716], [2.582, 0.539, 6.508], [6.294, 7.138, 6.565], [2.921, 9.548, 10.511], [7.734, 7.048, 5.884], [6.132, 3.455, 10.536], [8.26, 2.221, 10.458], [8.951, 1.926, 13.708], [9.384, 2.813, 14.992], [1.866, 5.601, 12.067], [3.667, 2.87, 10.471], [10.331, 5.324, 7.496], [4.157, 5.359, 10.348], [9.832, 5.903, 12.018], [8.668, 3.167, 9.237], [7.846, 2.816, 12.847], [3.7, 4.014, 5.817], [5.822, 8.614, 9.018], [3.505, 9.662, 19.154], [1.86, 6.538, 21.95], [5.358, -0.145, 23.478], [0.11, 0.169, 21.651], [5.356, 2.662, 23.416], [0.26, 3.757, 17.41], [8.861, 1.288, 21.945], [1.871, 0.125, 18.099], [5.271, 1.306, 19.809], [1.858, -0.144, 23.473], [7.563, 3.272, 19.5], [0.13, 6.377, 17.634], [5.361, 7.915, 23.424], [5.361, 6.539, 21.954], [5.527, 3.744, 18.974], [0.695, 9.206, 18.772], [3.611, 9.204, 23.049], [8.305, 0.552, 14.291], [0.111, 9.206, 23.047], [2.85, 7.02, 17.501], [3.609, 0.17, 21.658], [8.86, 5.103, 23.475], [5.355, 5.102, 23.477], [7.114, 7.947, 21.472], [3.616, 7.734, 19.352], [0.109, 5.422, 21.655], [5.586, 3.461, 16.948], [7.262, 6.761, 17.54], [1.858, 5.102, 23.471], [3.609, 5.422, 21.655], [1.856, 2.662, 23.41], [7.109, 5.423, 21.662], [6.092, 4.958, 15.784], [3.603, 2.692, 21.46], [0.107, 3.951, 23.04], [6.488, 9.016, 15.321], [0.109, 7.942, 21.469], [8.798, 1.688, 19.636], [1.819, 5.113, 17.413], [3.606, 3.952, 23.041], [5.358, 1.288, 21.948], [8.777, 7.094, 19.828], [1.854, 1.455, 19.796], [7.111, 9.205, 23.053], [5.366, 6.896, 19.815], [1.858, 1.287, 21.942], [5.185, 0.133, 18.234], [1.863, 7.913, 23.419], [8.858, 2.664, 23.414], [0.104, 2.693, 21.457], [8.23, 8.936, 14.56], [0.177, 2.802, 19.211], [0.153, 7.463, 19.257], [0.279, 1.265, 17.719], [7.108, 2.696, 21.462], [7.11, 0.173, 21.664], [8.861, 7.914, 23.427], [1.928, 6.719, 19.86], [3.516, 1.426, 17.81], [7.108, 3.953, 23.046], [7.059, 7.831, 19.183], [3.576, 2.842, 19.261], [4.208, 7.414, 15.248], [8.864, -0.144, 23.475], [6.205, 6.999, 15.873], [1.393, 5.114, 15.492], [7.625, 3.299, 17.454], [9.302, 9.349, 16.118], [7.984, 6.885, 14.849], [3.618, 7.946, 21.468], [6.989, 9.723, 18.615], [8.861, 6.542, 21.955], [5.948, 1.387, 16.801], [1.921, 3.999, 19.305], [10.31, 8.73, 11.634], [3.621, 4.003, 17.322], [8.58, 0.798, 16.916], [9.002, 6.876, 9.432], [2.727, 9.498, 16.468], [4.777, 0.278, 14.462], [1.444, 2.551, 15.343], [1.185, 7.043, 14.343], [7.43, 5.576, 12.352], [4.936, 8.376, 17.52], [9.025, 4.982, 16.442], [9.173, 4.288, 19.523]]}, "run_times": ["melt and quench of 2 cells with the learned potential PET-MAD, 64 runs (158 atoms): 2,806 to 4,915 s each on 4 vCPUs (AMD EPYC, Intel Xeon).", "r²SCAN relaxation, 125 runs (158 atoms): 82 to 870 s each on 16 vCPUs (AMD EPYC, Intel Xeon).", "HSE06 single point, 4 runs (158 atoms): 416 to 994 s each on 16 vCPUs (AMD EPYC, Intel Xeon)."]}